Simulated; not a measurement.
{"formula": "K3Ca4F12", "space_group": "Im-3", "property": "orbital make-up of the electronic states", "method": {"name": "r²SCAN, with Löwdin's projections of the states", "program": "our DFT code", "known_error": "In our tests on 61 crystals, our DFT code and VASP agreed within 0.05 eV on a centre and 1 point on a share nine times in ten, but another choice of orbitals often changes a share by 10 to 60% of itself, and typically moves a centre by 0.1 eV, or by 0.3 for an early metal's d and 0.7 for a metal's p."}, "notes": ["Our DFT code projects the states on free atoms' orbitals, made orthogonal by Löwdin's method, and our own script averages over energy, so counts and shares are approximate.", "A shell's centre is the mean energy of the middle 80% of its filled states, over all its element's atoms, and its marks are the means around their 10% and 90% points. Its count includes its share of the bonds, so a formally empty shell has one too.", "What a shell has below the lowest energy that is counted, as in the 2s bands of N, O and F, is left out, so its count can be short.", "Energies are from the Fermi level, and states are counted down to −12 eV, or −17 for K 3p. A shell may have gaps between its marks, so its centre is a mean and needn't be a level. Weight in a distant band can pull a mark far out, and the centre too.", "Densities of states are of both spins, and are converged to about 5%, except beside narrow peaks and in dips. Those at the Fermi level are averaged over about 0.1 eV, so beside a steep edge they take in its tail.", "The empty d shell of K isn't projected on, though those of Ca, Sr and Ba are. So the other atoms' figures take in part of that weight, and can read up to about a fifth higher than they would beside one of those three.", "The rest of the states lies in shells that aren't named, such as most elements' outer s, or in no orbital, as between the atoms. Most metals' empty p shells aren't projected on, so their neighbours' counts and shares take in part of that weight.", "The empty d shell of Ca is projected on for the shares, and not for the counts.", "The d shell of Ca is wide enough to take in part of the neighbours' states, so its weight at the Fermi level can be too high.", "The remaining notes are on the crystal's structure and ground state.", "r²SCAN can give a metal moments that are too large, or that the real one lacks, and can choose the wrong order."], "caution": "The crystal's structure or ground state is in some doubt; see the notes after the results.", "structure": {"cell": {"a": 8.791}, "sites": [["K", "6b", 0, 0.5, 0.5], ["Ca", "8c", 0.25, 0.25, 0.25], ["F", "24g", 0, 0.2281, 0.294]], "relaxed_in": "r²SCAN", "starting_structure": "a calculated one from the Alexandria database"}, "values": {"filled_shells": {"K 3p": {"electrons_per_atom": 6.0, "centre_eV": -9.35, "lower_mark_eV": -9.4, "upper_mark_eV": -9.3}, "F 2p": {"electrons_per_atom": 5.7, "centre_eV": -0.7, "lower_mark_eV": -1.3, "upper_mark_eV": -0.2}}, "states_at_the_fermi_level_per_eV_per_atom": 0.87, "mean_states_per_eV_per_atom_in_ranges_from_the_fermi_level": {"−1.5 to 0 eV": 2.41, "−0.3 to 0 eV": 2.51, "0 to 0.3 eV": 0.19, "0 to 1.5 eV": 0.039}, "shares_at_the_fermi_level_percent": {"F 2p": 99, "the rest": 1}, "states_at_the_fermi_level_per_eV_per_atom_of_its_element": {"Ca 3d": 0.008, "F 2p": 1.37}}, "ground_state": {"method": "r²SCAN", "program": "our DFT code", "energy_above_hull_meV_per_atom": 84, "magnetic_order": "ferromagnetic", "kind_of_order_is_decided_in_this_method": false}, "notes_on_the_results": {"notes": ["Within 1.5 eV of the Fermi level the density of states, per eV and atom and averaged over about 0.1 eV, is highest (3.42) at −0.30 eV. It stays above half of that from −1.33 to −0.08 eV. Within 1.5 eV of the Fermi level it is lowest (0.000) at the upper end of that range.", "The remaining notes are on the crystal's structure and ground state.", "The magnetic order is undecided, since the lowest states are too close to rank with confidence.", "The crystal's carriers and moments are those of holes in its anions' p bands. A functional without exact exchange spreads such holes too far, and so can a hybrid on the same symmetric structure. A real crystal would probably trap them, on single anions or in bonds between two, and not be a magnetic metal."]}, "run_times": {"this_property": ["Our DFT code, r²SCAN single point with density of states, 2 runs (19 atoms, 6×6×6 k-mesh, 11×11×11 k-mesh for the density of states, spin-polarised): 25 to 53 s each on 16 vCPUs.", "Of these, the runs added for the analysis of the shells (methods run: r²SCAN) used 14 vCPU-minutes.", "Of these, the runs added for the analysis of the Fermi level (methods run: r²SCAN) used 6.7 vCPU-minutes.", "A calculation may also rest on runs that weren't added for it."]}}